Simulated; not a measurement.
{"formula": "InTa(PO4)2", "space_group": "C2/m", "property": "relaxed structure and formation energy", "method": {"name": "r²SCAN", "program": "dft", "known_error": "On oxides and halides in our tests, it missed measured formation enthalpies by 0.07 eV per atom and volumes by 1% on average. Its competing phases and elements may have used any of our builds. Put on one zero, their energies agreed within 0.13 meV per atom in nine of ten, but about one magnetic run in fifty ended in another state."}, "notes": ["A learned potential took the relaxation's first steps, and DFT finished it. No distortion of lower symmetry was looked for, except any that an order of spins or orbitals brings, so the crystal may be unstable against one.", "The values with spin–orbit coupling rest on a further run, with no atom moved. All the others leave it out.", "The hull is built from a list of measured and predicted phases of these elements, in the same method. Most of those were relaxed by a learned potential and then loosely by DFT, which in a few left the potential's cell as it was.", "In our tests the cohesive energies of 22 transition metals missed by 0.4 eV per atom on average, and a compound carries its elements' errors in proportion.", "A label such as O1 counts that element's sites, in the structure's order.", "Our list of phases has no other structure of this formula, so none was compared.", "The gap in r²SCAN is typically 20 to 30% too narrow, by our tests."], "values": {"formation_energy_eV_per_atom": -2.425, "energy_above_hull_meV_per_atom": 76, "cohesive_energy_eV_per_atom": 5.75, "band_gap_eV": 2.87, "gap_is_direct": false, "least_direct_gap_eV": 2.94, "density_g_per_cm3": 4.26, "volume_Å3_per_atom": 15.78, "magnetic_order": "none", "formation_energy_with_spin_orbit_eV_per_atom": -2.422, "band_gap_with_spin_orbit_eV": 2.8, "least_direct_gap_with_spin_orbit_eV": 2.88, "dimensions_of_bonding": 3, "is_polar": false, "nearest_neighbours_Å": {"P–O": 1.48, "Ta–O": 1.94, "In–O": 2.88}, "neighbours": {"In": "10 O (2 at 2.88, 4 at 3.19 and 4 at 3.27 Å)", "Ta": "6 O (2 at 1.94 and 4 at 1.97 Å) [TaO₆ octahedron]", "P": "4 O (1 at 1.48 and 3 at 1.56 Å)", "O1": "1 P at 1.56 Å and 1 Ta at 1.94 Å (P–O–Ta 159°)", "O2": "1 P at 1.48 Å and 3 In (1 at 2.88 and 2 at 3.27 Å)", "O3": "1 P at 1.56 Å, 1 Ta at 1.97 Å (P–O–Ta 148°) and 1 In at 3.19 Å"}, "lowest_mixture_of_other_formulas": [{"formula": "TaO(PO4)", "space_group": "Pnma", "share_of_atoms": 0.583, "formation_energy_eV_per_atom": -2.812, "structure_is_from": "the Materials Project"}, {"formula": "InPO4", "space_group": "Cmcm", "share_of_atoms": 0.375, "formation_energy_eV_per_atom": -2.253, "structure_is_from": "the Materials Project"}, {"formula": "InP", "space_group": "F-43m", "share_of_atoms": 0.042, "formation_energy_eV_per_atom": -0.378, "structure_is_from": "the Materials Project"}], "energy_above_that_mixture_meV_per_atom": 76}, "structure": {"cell": {"a": 8.621, "b": 5.242, "c": 8.384, "beta": 91.5}, "sites": [["In", "2a", 0, 0, 0], ["Ta", "2c", 0, 0, 0.5], ["P", "4i", 0.3518, 0, 0.7034], ["O", "4i", 0.2127, 0, 0.581], ["O", "4i", 0.3064, 0, 0.8722], ["O", "8j", 0.0491, 0.2633, 0.3411]], "relaxed_in": "r²SCAN", "before_relaxation": {"source": "a calculated one from the Alexandria database", "space_group": "C2/m", "cell": {"a": 8.806, "b": 5.28, "c": 8.603, "beta": 90.35}, "sites": [["In", "2a", 0, 0, 0], ["Ta", "2c", 0, 0, 0.5], ["P", "4i", 0.3454, 0, 0.7017], ["O", "4i", 0.2045, 0, 0.5891], ["O", "4i", 0.3051, 0, 0.87], ["O", "8j", 0.0584, 0.2634, 0.3465]]}}, "notes_on_the_results": {"notes": ["Through its 10 O, In shares edges with 6 In, 2 Ta and 4 P, and corners with 2 P. Through its 6 O, Ta shares edges with 2 In, and corners with 6 P. Through its 4 O, P shares edges with 2 In, and corners with 1 In and 3 Ta.", "The formation energy is relative to tetragonal In, bcc Ta, black P (measured enthalpies usually start from red P or else from white P, which lies higher) and O₂ molecules.", "No moments survive from a start with parallel spins.", "The band gap is indirect, from the zone-boundary point k = (1, 0, −0.5) to the zone-boundary point k = (0, 0, 0.5). The least direct gap lies at the zone-boundary point k = (1, 0, −0.5). Here k is in the reciprocal axes of the conventional cell."]}, "run_times": {"relaxation_and_ground_state": ["The learned potential PET-MAD, first guess at the structure, which DFT may not use (12 atoms): 17 s on 4 vCPUs (AMD EPYC).", "r²SCAN single point, 2 runs (12 atoms): 8 s (36 k-points) and 16 s (48 k-points, spin-polarised) on 4 vCPUs (AMD EPYC).", "r²SCAN relaxation (12 atoms, 48 k-points, 10 steps): 21 s on 4 vCPUs (AMD EPYC).", "r²SCAN relaxation (12 atoms, 243 k-points, 2 steps): 7 s on 16 vCPUs (AMD EPYC).", "r²SCAN single point with band energies (12 atoms, 48 k-points, bands at 104 k-points): 10 s on 16 vCPUs (AMD EPYC).", "r²SCAN single point with band energies, 2 runs (12 atoms, 48 k-points): 8 s (bands at 15 k-points) and 11 s (bands at 45 k-points) on 4 vCPUs (AMD EPYC).", "r²SCAN+SOC single point with band energies (12 atoms, 36 k-points, bands at 12 k-points): 8 s on 16 vCPUs (AMD EPYC).", "Together these used 12 vCPU-minutes."]}}